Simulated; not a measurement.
{"defect": "H in place of O", "place": "1.6 Å from the electrode's outer plane at interface 1", "stack": "monoclinic HfO₂(001) between Ti₃AlC(001) electrodes", "series": ["H in place of O, in a stack of monoclinic HfO₂(001) between Ti₃AlC(001) electrodes, by its depth", "Impurities in place of O at interface 1, in a stack of monoclinic HfO₂(001) between Ti₃AlC(001) electrodes, by the element", "H in place of O at the interface, for monoclinic HfO₂ between electrodes, by the electrode"], "model": "The clean cell has 276 atoms and an area of 132 Å², with sides of 11.5 and 11.6 Å. It repeats the electrode and the oxide with no vacuum, so it's a shorted capacitor with two interfaces, whose outer planes of metal are 18.8 Å apart. The electrode is 5 atomic planes of cubic antiperovskite Ti₃AlC(001), ending in its planes of Ti and Al, as a stand-in for TiAlC. It's strained by −1.7% and −3.0% in the plane, to fit the oxide, which has r²SCAN's lattice. The oxide has its exact formula, with no further oxygen for the electrode. From interface 1 to 2, its planes of 10 cations have 10, 20, 20, 20, 20, 20 and 10 O atoms before, between and after them. The learned potential PET-MAD annealed its faces from 2200 K, with springs that kept the electrode whole and the layers from mixing. r²SCAN took the lowest of 2 such stacks, tried 14 local disturbances on it (none of the last round lowered it by over 0.06 eV), and relaxed its atoms and period. It is one model, and a real interface has many structures.", "method": "Plane-wave PAW DFT, with waves that fade out about a cutoff of 510 eV and end at 561, a shifted 2×2×1 k-mesh and 0.2 eV of Gaussian smearing, extrapolated to none. The meta-GGA r²SCAN relaxed all the atoms. The screened hybrid HSE06, the meta-GGA LAK and the GGA PBEsol are single points on its structures. Each functional's last run had a search for lower electronic states, and a free spin unless a note says otherwise. A hybrid gives the oxide the widest gap of these, and is the least suited to the metal. The learned potential PET-MAD relaxed 14 starts at this site. r²SCAN relaxed 3 of the resulting forms. Before r²SCAN's lowest form was chosen, another learned potential relaxed 64 distortions of the best so far, and r²SCAN relaxed 3 of the new forms that it gave. The lattice is the clean stack's. Every formation energy includes r²SCAN's step to a 4×4×1 mesh, which is −0.00 eV. The oxide's band edges are its bulk's in the same functional, lined up by the potential at its inner atoms. The cell is neutral, so any charge on the defect comes from the electrodes, whose Fermi level sets it. Every value is for this cell's 7.5 × 10¹³ defects per cm², with no correction to a lone defect. Inside the oxide that density favours smaller charges, lowers a positive defect's levels and raises a negative one's. No value has vibrations or temperature.", "known_errors": "Against 10 measured barriers for electrons, in stacks with stoichiometric interfaces, HSE06 was 1.34 eV off on average (42% of their size), mostly too low. That failed our check, as it did no better between like cases than predicting no change. Against 8 measured barriers for electrons, in stacks with oxidised interfaces, HSE06 was 0.80 eV off on average (25% of their size), mostly too low. That failed our check, as it did no better between like cases than predicting no change. A defect's shift of the barrier had the measured sign in 9 of 9 cases in HSE06, as a median over sites, though 7 of those medians were under 0.1 eV. No formation energy or size of a shift was checked. Where this model's barriers differ from a real gate's, a defect inside the oxide can take another charge there, and its energy differs by about its charge times that. In r²SCAN, doubling the cell's area (at one k-point) lowered the formation energies of charged defects inside the oxide by 0.07 to 0.21 eV in HfO₂ (four cases, averaging 3.5% of their mean size) and by 0.4 to 0.5 eV in SiO₂ (three, 23%). It moved two in amorphous Al₂O₃ by −0.1 and +0.7 eV, the second of which had rebuilt the small cell's glass, and two at an interface by up to 0.06 eV. A harder search, from other random starts, agreed within 0.02 eV in 22 of 23 sampled cases, and lowered one O vacancy in a glass by 1.4 eV (23%). Both used only PET-MAD. Further starts from another learned potential lowered 5 of 50 cases by over 0.1 eV, by a median of 0.4 eV (19%) and up to 4.8, and the method says whether this case had those. No search annealed, so a lower form can still be missed, above all in a glass.", "notes": ["In PBEsol the oxide's inner atoms hold a little charge at the Fermi level, in the tails of the electrode's states or in states of their own.", "With a free spin HSE06 makes a false magnet of this electrode (0.12 μB on its average atom), so its values here have no spin.", "In LAK and r²SCAN the spins of far atoms differ from the clean stack's, which adds noise to that energy."], "conventions": "A formation energy exchanges atoms with H₂ molecules and O₂ molecules. Edges and peaks count from the Fermi level, and the near atoms' places from the defect, with z rising through the oxide from interface 1 to 2. The barrier runs from the Fermi level to the oxide's conduction edge. The bands' shift fades towards a far electrode because the two are shorted. The barrier's shift follows that of the bands back to the nearer interface, and a positive one raises the electrode's effective work function. A peak is one in the density of Kohn–Sham states on the oxide's atoms near the defect, between −5 and +2.8 eV, and isn't a charge transition level. An orbital of both spins that lay wholly on those atoms would count as two states.", "the_site_in_the_clean_stack_in_r²SCAN": [{"atom": "O105", "bonds_angstrom": ["Ti 1.96", "Hf 2.00", "Hf 2.09"], "bader_charge": -1.39}], "formation_energy_eV": {"HSE06": 4.52, "LAK": 4.45, "r²SCAN": 4.65, "PBEsol": 4.43}, "electron_barrier_of_the_clean_interface_eV": {"HSE06": 0.85, "LAK": 0.69, "r²SCAN": 0.57, "PBEsol": 0.41}, "shift_of_that_barrier_eV": {"HSE06": 0.14, "LAK": 0.12, "r²SCAN": 0.12, "PBEsol": 0.09}, "agreement_of_the_functionals": {"formation_energy": "the same sign in all, with a spread of 0.22 eV, or 5% of its mean size", "shift_of_the_barrier": "the same sign in all, with a spread of 0.05 eV, or 43% of its mean size"}, "relaxed_structure": {"r²SCAN": {"bonds_angstrom": {"H277": {"Ti95": 1.81, "Hf115": 2.01, "Hf109": 2.09}}, "new_bonds_between_host_atoms_angstrom": {"Hf111–O135": 2.54}, "largest_move_of_a_host_atom_angstrom": {"within 5 Å": 0.4, "beyond": 0.25}, "near_atoms_angstrom": {"H277": [0.0, 0.0, 0.0], "Ti95": [-0.28, 1.05, -1.45], "Hf115": [-1.52, -0.4, 1.26], "Hf109": [1.71, 0.65, 1.01], "O124": [0.32, -0.2, 2.33], "O100": [-1.46, -2.1, 0.04], "Al96": [-0.51, -1.96, -1.59], "O103": [2.51, -1.13, 0.55], "Al94": [2.42, 1.0, -1.86], "Ti90": [2.51, -1.71, -1.46], "Al87": [-3.11, 1.0, -1.42], "O135": [-1.93, 0.99, 2.88], "O129": [1.1, 2.32, 2.6], "O130": [-1.23, -2.28, 2.67], "C80": [-0.43, 0.9, -3.6], "O119": [1.05, -3.15, 1.76], "Ti79": [0.95, -0.57, -3.62]}}}, "other_minima_without_the_electronic_search": {"r²SCAN": [{"eV_higher": 0.5, "bonded_to": "two Ti", "spin_in_the_oxide_muB": 0.3}]}, "electrons": {"HSE06": {"oxide_edges_nearest_the_defect_in_the_clean_stack_eV": {"valence": -4.83, "conduction": 0.85}, "those_edges_as_the_layer_of_defects_shifts_them_eV": {"valence": -4.74, "conduction": 0.94}, "peaks_that_it_adds_in_that_gap": "none found", "bader_electrons_gained_by_the_electrode": -0.13, "bader_charges": {"H277": -0.78, "Ti95": 1.13, "Hf115": 2.19, "Hf109": 2.11}, "their_changes_from_the_clean_stack": {"Ti95": -0.14, "Hf115": -0.51, "Hf109": -0.23}, "shift_of_the_oxide's_bands_eV_by_distance_from_that_interface": {"4 Å": 0.09, "7 Å": 0.1, "10 Å": 0.07, "12 Å": 0.04, "15 Å": 0.02}}, "LAK": {"oxide_edges_nearest_the_defect_in_the_clean_stack_eV": {"valence": -4.11, "conduction": 0.69}, "those_edges_as_the_layer_of_defects_shifts_them_eV": {"valence": -4.03, "conduction": 0.78}, "peaks_that_it_adds_in_that_gap": "none found", "bader_electrons_gained_by_the_electrode": -0.15, "bader_charges": {"H277": -0.81, "Ti95": 1.28, "Hf115": 2.24, "Hf109": 2.14}, "their_changes_from_the_clean_stack": {"Ti95": -0.12, "Hf115": -0.47, "Hf109": -0.23}, "spin_on_the_near_atoms_muB": 0.56, "shift_of_the_oxide's_bands_eV_by_distance_from_that_interface": {"4 Å": 0.08, "7 Å": 0.08, "10 Å": 0.06, "12 Å": 0.04, "15 Å": 0.02}}, "r²SCAN": {"oxide_edges_nearest_the_defect_in_the_clean_stack_eV": {"valence": -4.02, "conduction": 0.57}, "those_edges_as_the_layer_of_defects_shifts_them_eV": {"valence": -3.93, "conduction": 0.65}, "peaks_that_it_adds_in_that_gap": "none found", "bader_electrons_gained_by_the_electrode": -0.13, "bader_charges": {"H277": -0.78, "Ti95": 1.14, "Hf115": 2.18, "Hf109": 2.06}, "their_changes_from_the_clean_stack": {"Ti95": -0.12, "Hf115": -0.47, "Hf109": -0.23}, "spin_on_the_near_atoms_muB": 0.56, "shift_of_the_oxide's_bands_eV_by_distance_from_that_interface": {"4 Å": 0.08, "7 Å": 0.08, "10 Å": 0.06, "12 Å": 0.04, "15 Å": 0.02}}, "PBEsol": {"oxide_edges_nearest_the_defect_in_the_clean_stack_eV": {"valence": -3.56, "conduction": 0.41}, "those_edges_as_the_layer_of_defects_shifts_them_eV": {"valence": -3.5, "conduction": 0.48}, "peaks_that_it_adds_in_that_gap": [{"eV": -1.68, "state": "filled", "states_on_the_near_atoms": 0.5, "mostly_on": ["H277", "Hf115", "Hf109"]}], "bader_electrons_gained_by_the_electrode": -0.09, "bader_charges": {"H277": -0.73, "Ti95": 0.98, "Hf115": 2.08, "Hf109": 1.97}, "their_changes_from_the_clean_stack": {"Ti95": -0.14, "Hf115": -0.44, "Hf109": -0.21}, "spin_on_the_near_atoms_muB": 0.0, "shift_of_the_oxide's_bands_eV_by_distance_from_that_interface": {"4 Å": 0.06, "7 Å": 0.06, "10 Å": 0.04, "12 Å": 0.03, "15 Å": 0.01}}}, "run_times": ["search of the defect's forms with the learned potential PET-MAD (276 atoms): 197 s on 16 vCPUs (AMD EPYC).", "relaxation with r²SCAN (276 atoms): 187 s on 16 vCPUs (AMD EPYC).", "single point with r²SCAN, 3 runs (276 atoms): 1,720 to 3,830 s each on 32 vCPUs (AMD EPYC).", "relaxation with r²SCAN, 4 runs (276 atoms): 1,048 to 3,898 s each on 32 vCPUs (AMD EPYC, AMD EPYC 9755).", "relaxation with r²SCAN, 4 runs (276 atoms): 64 to 98 s each on one H100.", "relaxations with a learned potential, and not DFT (276 atoms): 12 s on one shared H100.", "single point with r²SCAN (276 atoms): 109 s on one H200.", "single point with r²SCAN (276 atoms): 76 s on one H100.", "single point with HSE06, 2 runs (276 atoms): 100 to 821 s each on one H200.", "single point with HSE06 (276 atoms): 107 s on one H100.", "single point with LAK (276 atoms): 1,757 s on 32 vCPUs (AMD EPYC).", "single point with LAK (276 atoms): 88 s on one H100.", "single point with PBEsol (276 atoms): 1,761 s on 32 vCPUs (AMD EPYC).", "single point with PBEsol (276 atoms): 87 s on one H100."]}